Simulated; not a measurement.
{"formula": "CsFe3(SeO3)2F6", "space_group": "P-3m1", "property": "dielectric response", "method": {"name": "r²SCAN+U (U = 2.5 eV on Fe) finite displacements for the vibrations and the Born charges, by forces and Berry phases, and HSE06 perturbation theory for the electronic permittivity, at 0 K, in its magnetic order", "program": "dft", "known_error": "In our tests of this method on magnetic insulators in which HSE06 gave a value, most of them with a U, the electronic permittivity was typically 5% from the measured one (12 crystals, whose mean errors reached 10%), and the static one typically 7% (15, many measured at room temperature, whose mean errors reached 21%)."}, "notes": ["Perturbation theory here doesn't take r²SCAN with spin, so the electronic permittivity is HSE06's, on the same structure.", "The indices and the reflectance, at normal incidence, hold well below the gap and above the vibrations, and the polarisability is by Clausius and Mossotti's relation. A single permittivity is a mean over directions, and the single index and the reflectance follow from the mean electronic permittivity. The principal indices are listed lowest first, and the birefringence is their spread.", "Tensors have x along a and y in the plane of a and b, and a Born tensor is that of the atom at its site's listed position, with a row for each direction of the field. An element's sites are numbered in the structure's order.", "The listed frequencies are harmonic, at Γ and transverse, with each degenerate set given once. Stability away from Γ wasn't calculated.", "The remaining notes are on the crystal's structure and ground state.", "In our tests on oxides, the gap in r²SCAN with a U missed measured ones by 0.5 eV on average, and was about as often too wide as too narrow.", "r²SCAN+U can choose the wrong magnetic order, or give one to a crystal that really has none."], "caution": "The crystal's structure or ground state is in some doubt; see the notes after the results.", "values": {"static_permittivity": 8.95, "electronic_permittivity": 3.0, "ionic_permittivity": 5.95, "refractive_index": 1.73, "principal_refractive_indices": [1.579, 1.805, 1.805], "birefringence": 0.225, "reflectance_below_the_gap": 0.072, "electronic_polarisability_Å3_per_formula_unit": 26.3, "static_permittivity_tensor": [[10.5, 0, 0], [0, 10.5, 0], [0, 0, 5.76]], "electronic_permittivity_tensor": [[3.26, 0, 0], [0, 3.26, 0], [0, 0, 2.49]], "born_charges_e": [{"site": "Cs", "mean": 1.37, "tensor": [[1.27, 0, 0], [0, 1.27, 0], [0, 0, 1.56]]}, {"site": "Fe1", "mean": 3.75, "tensor": [[3.83, 0, 0], [0, 3.83, 0], [0, 0, 3.59]]}, {"site": "Fe2", "mean": 3.88, "tensor": [[4.48, 0, 0], [0, 4.48, 0], [0, 0, 2.67]]}, {"site": "Se", "mean": 2.99, "tensor": [[3.87, 0, 0], [0, 3.87, 0], [0, 0, 1.24]]}, {"site": "O", "mean": -1.84, "tensor": [[-2.93, 1.13, -0.32], [1.13, -1.62, 0.19], [0.14, -0.08, -0.98]]}, {"site": "F", "mean": -1.3, "tensor": [[-1.6, 0.42, 0.78], [0.42, -1.11, -0.45], [0.63, -0.36, -1.19]]}], "infrared_active_frequencies_cm-1": [55, 67, 101, 174, 181, 232, 260, 268, 302, 315, 435, 478, 535, 596, 672, 839], "permittivity_that_each_adds": [0.73, 0.62, 0.48, 0.04, 0.1, 1.35, 0.16, 0.43, 0.01, 0.64, 0.0, 0.52, 0.26, 0.0, 0.6, 0.0], "other_optical_frequencies_cm-1": [39, 67, 84, 94, 110, 157, 176, 215, 216, 264, 286, 307, 396, 462, 592, 607, 674, 839], "highest_polar_longitudinal_frequency_cm-1": 840}, "structure": {"cell": {"a": 5.48, "c": 10.598}, "sites": [["Cs", "1a", 0, 0, 0], ["Fe", "1b", 0, 0, 0.5], ["Fe", "2d", "1/3", "2/3", 0.2775], ["Se", "2d", "1/3", "2/3", 0.7436], ["O", "6i", 0.4917, 0.5083, 0.8202], ["F", "6i", 0.1667, 0.8333, 0.3947]], "relaxed_in": "r²SCAN+U (U = 2.5 eV on Fe)", "starting_structure": "a calculated one from the Open Quantum Materials Database"}, "ground_state": {"method": "r²SCAN+U", "program": "dft", "energy_above_hull_meV_per_atom": 0, "magnetic_order": "ferrimagnetic", "kind_of_order_is_decided_in_this_method": false}, "notes_on_the_results": {"notes": ["Of the 5.95 that the ions add to the mean permittivity, 1.35 comes from the vibration at 232 cm⁻¹ (kinetic energy 43% Fe, 38% F and 12% O), 0.73 from that at 55 cm⁻¹ (79% Cs) and 0.64 from that at 315 cm⁻¹ (49% O, 38% Fe and 11% F). The polar vibrations' mean frequency, weighted by what each adds and taken over inverse squares, is 112 cm⁻¹.", "The lowest optical vibration's kinetic energy is 67% F and 33% O, and the highest one's 92% O.", "The structure's symmetry forbids piezoelectricity.", "For comparison, the crystal was relaxed again and calculated wholly in PBEsol, with a U of 3.5 eV on Fe. Its volume there is the same. Its gap on the k-mesh is then 2.08 eV. That gives a mean electronic permittivity of 3.59 and no firm static one, with the lowest vibration at 36i cm⁻¹. That relaxation, and any run in PBEsol with phonons or Berry phases, count in this record's times, but not in its values.", "The remaining notes are on the crystal's structure and ground state.", "The magnetic order is undecided, since the lowest states are too close to rank with confidence."]}, "run_times": {"this_property": ["r²SCAN+U finite-difference Γ-point phonons with their ground state (18 atoms, 75 k-points, spin-polarised): 2.4 min on 16 vCPUs (AMD EPYC).", "r²SCAN+U single point with Berry-phase polarisation (18 atoms, 108 k-points, spin-polarised): 38 s on 4 vCPUs (Intel Xeon).", "r²SCAN+U single point with Berry-phase polarisation, 14 runs (18 atoms, 108 k-points, spin-polarised): 18 to 31 s each on 16 vCPUs (AMD EPYC), summing to 5.3 min.", "HSE06 single point (18 atoms, 36 k-points, spin-polarised): 46 s on 16 vCPUs (AMD EPYC).", "HSE06 DFPT permittivity and Born charges with their ground state (18 atoms, 36 k-points, further k-points of its own for the field's response, spin-polarised): 4.2 min on 32 vCPUs (AMD EPYC).", "PBEsol+U single point, 2 runs (18 atoms, spin-polarised): 16 s (75 k-points) and 26 s (196 k-points) on 4 vCPUs (AMD EPYC).", "PBEsol+U relaxation (18 atoms, 75 k-points, spin-polarised, 6 steps): 14 s on 16 vCPUs (AMD EPYC).", "PBEsol+U single point with band energies, 2 runs (18 atoms, 196 k-points, spin-polarised): 10 s (bands at 20 k-points) and 16 s (bands at 53 k-points) on 16 vCPUs (AMD EPYC).", "PBEsol+U DFPT Γ-point phonons, permittivity and Born charges with their ground state (18 atoms, 75 k-points, further k-points of its own for the field's response, spin-polarised): 1.7 min on 16 vCPUs (AMD EPYC).", "Together these used 5.2 vCPU-hours."]}}